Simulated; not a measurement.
{"what": "The least recoil energy that knocks F off a surface, as in sputtering and in the ion step of plasma atomic layer etching", "surface": "a monolayer of MoS₂, then modified (added F: 4 in the cell, or 2.9 per nm²)", "kick": "It's given to the F atom, along the outward normal.", "series": "Other records change the material, its ending, the modifier, its coverage, the kicked atoms or the angle.", "method": "Born–Oppenheimer molecular dynamics in plane-wave PAW DFT, with r²SCAN in VASP, a cutoff of 400 eV and no dipole correction. It has Γ alone, Gaussian smearing of 0.08 eV, whose free energy it follows, and the PAW files F, Mo and S.", "search": "The kicked atoms are given one common velocity, and the rest start still, at 0 K. Velocity Verlet moves them on VASP's forces, with no thermostat and a time step that keeps each move under about 0.1 Å. As bonds stretch, the electrons are solved again from spin-polarised starts, and a lower state is taken. A trial near the threshold then goes back to about where that state became the lower. The energy that it still gains is added to the outward motion of the kicked atoms and their ligands. A trial ends once the leading atom has turned back, or has come clear, with whatever it carries, by 2.5 Å more than the covalent radii's sum and at least 4 Å, or by 0.8 Å less once it's over the whole slab and pulled by under 0.2 eV/Å. One that does neither in 1.6 ps or 700 steps, or that nears the slab's next image, counts as not leaving. One that is clear counts as leaving if it has energy to spare. That is its kinetic energy along the normal, less the binding that remains and the numerical drift of the total energy, of which a hot molecule, or one with atoms that weren't kicked, is charged only its rise's share. The binding comes from the slab and the fragment calculated apart, each neutral and as it stands. Kicks are tried until one that takes it off and one that doesn't lie within 6%. That assumes that a stronger kick never does less, which can fail where the atom runs into others or can take them with it. Where that seemed likely, a weaker kick was tried too.", "limits": "This is one site and one direction, and counts only the first flight. What leaves is taken to be neutral, and the electrons stay in their lowest state that was found. Their total spin is free to change, which a real flight may be too quick for, and would then cost more. There are no vibrations, which would spread the threshold, and no spin–orbit coupling, which would lower it for a heavy open-shell atom. It isn't the ion energy at which sputtering begins, since an ion passes on only part of its energy, and that has to be turned outwards.", "check_against_measurements": "Three thresholds in r²SCAN were checked against electron-beam damage. A threshold's largest part is the energy to free an atom, which was checked by 24 elements' cohesive energies, without zero-point or spin–orbit terms. In r²SCAN those are a mean of 0.36 eV (6%) off, and the differences between elements 0.51 eV (25%), of which 94% have the right sign. The three thresholds meet the marks that were set beforehand, and those differences miss theirs, of 20%. Neither check has a surface of this sort, so it's unchecked.", "slab": "Mo₁₆F₄S₃₂, over 140 Å². The sheet has the bulk crystal's lattice, and hangs free. The modified layer is the lowest, in r²SCAN+rVV10 in our DFT code, of those that learned potentials proposed after 8,391 trial structures. A plasma leaves a layer that is less ordered, and often thicker. Its lattice is r²SCAN+rVV10's, from our DFT code. Its free atoms were relaxed in r²SCAN in VASP, to a largest force of 0.04 eV/Å.", "threshold_in_r²SCAN": {"eV": 5.4, "between_eV": [5.3, 5.591], "found": "where the spare energy vanishes, by interpolation", "the_F_leaves_just_above_it_as": "F", "ratio_to_the_frozen_removal_energy": 1.1}, "the_kicked_atoms": {"about": "In r²SCAN, before the kick. Bonds are judged by distance, up to 1.25 times the covalent radii's sum, but none is counted between a compound's cations, and only one for an H on a non-metal. Bader's charges scatter by about 0.1 e between like atoms.", "kicked_mass_Da": 19.0, "depth_of_the_F_under_the_highest_atom_Å": 0.0, "bonds_to_the_rest_Å": {"F–Mo": [1.88]}, "Bader_charges_e": {"the_kicked_F": -0.53, "mean_of_the_atoms_that_hold_it": {"Mo": 2.05}}, "the_slab's_gap_on_these_k_points_eV": 0.33}, "frozen_removal_energy": {"about": "The energy to take the kicked atoms far away with every atom frozen, theirs and the slab's, as single points on the r²SCAN structure. The slab and the free atoms are each neutral, and each the lowest that a few starting spins led to. The other methods start from r²SCAN's electronic states, and only rVV10 has long-range dispersion. Nothing relaxes, so it's more than a desorption energy.", "eV": {"r²SCAN": 4.89, "r²SCAN+rVV10": 4.94, "PBEsol": 5.43, "RPBE": 4.75, "HSE06": 4.41}, "the_methods": "agree that it costs energy", "spread_eV": 1.02, "spread_%_of_r²SCAN's": 20.9, "moments_in_r²SCAN_μB": {"free F": 1, "the slab that is left": 1.0}, "note": "HSE06's value counts from a spin-polarised run of the whole slab, which ended with no net moment, but 0.03 eV under the run without spin."}, "trials_in_r²SCAN": [{"kick_eV": 4.505, "outcome": "the F turned back", "after_fs": 93, "steps_calculated": 36, "highest_rise_Å": 1.91, "gained_by_changes_of_spin_state_eV": 0.01, "drift_of_the_total_energy_%_of_the_kick": 2.1}, {"kick_eV": 5.3, "outcome": "F comes clear, but would fall back", "after_fs": 71, "steps_calculated": 33, "highest_rise_Å": 2.73, "kinetic_energy_along_the_normal_eV": 0.53, "binding_that_remains_eV": 0.59, "spare_eV": -0.11, "gained_by_changes_of_spin_state_eV": 0.01, "drift_of_the_total_energy_%_of_the_kick": 1.1}, {"kick_eV": 5.591, "outcome": "F leaves", "after_fs": 62, "steps_calculated": 32, "highest_rise_Å": 2.72, "kinetic_energy_along_the_normal_eV": 0.87, "binding_that_remains_eV": 0.59, "spare_eV": 0.21, "gained_by_changes_of_spin_state_eV": 0.01, "drift_of_the_total_energy_%_of_the_kick": 1.2}, {"kick_eV": 7.152, "outcome": "F leaves", "after_fs": 47, "steps_calculated": 33, "highest_rise_Å": 2.9, "kinetic_energy_along_the_normal_eV": 2.51, "binding_that_remains_eV": 0.55, "spare_eV": 1.91, "gained_by_changes_of_spin_state_eV": 0.01, "drift_of_the_total_energy_%_of_the_kick": 0.7}], "the_slowest_flight_that_left": {"about": "In r²SCAN, after the kick of 5.591 eV. The rise, the kinetic energy and the pull are along the normal, for the centre of mass of the kicked atoms with any ligands that hung on them, less any that have broken away. Their moment is that within the PAW spheres, which hold only part of it.", "columns": ["fs", "rise_Å", "kinetic_energy_eV", "the_cell's_potential_energy_eV", "pull_back_eV_per_Å", "moment_μB"], "rows": [[7.44, 0.53, 4.32, 1.27, 3.35, 0.0], [16.35, 1.06, 2.69, 2.76, 2.66, 0.0], [27.52, 1.57, 1.64, 3.67, 1.46, 0.35], [41.04, 2.07, 1.12, 4.01, 0.59, 0.46], [56.3, 2.56, 0.9, 4.06, 0.29, 0.53]], "hardest_pull_eV_per_Å": 3.35, "at_a_rise_of_Å": 0.53, "as_F_comes_clear": {"angle_from_the_normal_deg": 27, "kinetic_energy_of_its_sideways_motion_eV": 0.22, "kinetic_energy_of_the_slab_eV": 0.53, "largest_move_of_an_atom_of_the_slab_Å": 0.47}}, "least_energy_of_a_particle_that_could_give_the_kick": {"about": "By the kinematics of one elastic head-on collision, from the r²SCAN threshold. They hold only for one direct hit from behind the atom, as by an electron that has crossed a thin foil, and aren't thresholds for a plasma's ions.", "an_ion_eV": {"He": 9.39, "Ne": 5.4, "Ar": 6.18, "Kr": 8.96, "Xe": 12.2}, "an_electron_keV": 44.8}, "tests_of_the_method": {"The frozen removal energy in r²SCAN on a shifted 2×2 mesh": {"eV": 4.9, "difference_eV": 0.01, "difference_%": 0.2}}, "structure": {"about": "In Å, with atoms counted from 0.", "cell": [[12.693, 0.0, 0.0], [-6.346, 10.992, 0.0], [0.0, 0.0, 21.0]], "symbols": ["S", "S", "S", "S", "S", "S", "S", "S", "S", "S", "S", "S", "S", "S", "S", "S", "Mo", "Mo", "Mo", "Mo", "Mo", "Mo", "Mo", "Mo", "Mo", "Mo", "Mo", "Mo", "Mo", "Mo", "Mo", "Mo", "S", "S", "S", "S", "S", "S", "S", "S", "S", "S", "S", "S", "S", "S", "S", "S", "F", "F", "F", "F"], "positions": [[1.596, 0.942, 2.005], [0.017, 3.674, 1.991], [-1.652, 6.359, 1.944], [-3.208, 9.159, 1.972], [4.792, 0.917, 2.009], [3.189, 3.685, 1.995], [1.631, 6.471, 1.94], [-0.153, 9.069, 1.852], [7.904, 0.739, 2.247], [6.355, 3.631, 2.033], [4.794, 6.379, 1.958], [3.156, 9.172, 2.012], [11.103, 0.898, 2.018], [9.51, 3.604, 2.021], [7.925, 6.376, 1.971], [6.342, 9.193, 1.986], [0.008, 1.845, 3.569], [-1.583, 4.572, 3.539], [-3.199, 7.311, 3.523], [-4.764, 10.084, 3.547], [3.186, 1.854, 3.562], [1.604, 4.632, 3.534], [-0.076, 7.371, 3.432], [-1.625, 10.058, 3.533], [6.363, 1.832, 3.61], [4.764, 4.585, 3.57], [3.282, 7.4, 3.451], [1.842, 11.798, 7.554], [9.551, 1.798, 3.619], [7.937, 4.566, 3.572], [6.356, 7.324, 3.525], [4.782, 10.081, 3.551], [1.602, 0.928, 5.111], [0.028, 3.712, 5.101], [-1.585, 6.421, 5.064], [-3.195, 9.142, 5.089], [4.759, 0.886, 5.11], [3.159, 3.707, 5.116], [1.614, 6.57, 4.994], [-0.029, 9.14, 4.981], [7.982, 0.843, 5.191], [6.346, 3.679, 5.142], [4.765, 6.449, 5.087], [-0.125, 11.296, 8.036], [11.146, 0.88, 5.148], [9.55, 3.675, 5.12], [7.927, 6.416, 5.107], [6.349, 9.151, 5.098], [3.411, 9.041, 4.768], [2.866, 11.999, 9.121], [1.828, 13.684, 7.583], [2.801, 10.2, 7.32]], "held_atoms": [], "kicked_atoms": [49], "direction_of_the_kick": [0, 0, 1], "moves_of_over_0.2_Å_by_the_end_of_the_trial_at_5.591_eV": {"F 49": [-0.7, -0.14, 2.72], "F 50": [0.3, 0.03, 0.32], "F 51": [0.27, 0.13, 0.36]}}, "run_times": ["r²SCAN relaxation in VASP (52 atoms): 1,520 s on 16 vCPUs (AMD EPYC).", "single point in VASP (r²SCAN), 7 runs (51 to 52 atoms): 110 to 700 s each on 16 vCPUs (AMD EPYC, Intel Xeon).", "single points of a free atom or molecule in VASP, in several spin states (r²SCAN) (1 atoms): 45 s on 16 vCPUs (AMD EPYC).", "a leg of a r²SCAN trajectory in VASP, 7 runs (52 atoms): 2,882 to 4,957 s each on 16 vCPUs (AMD EPYC, Intel Xeon).", "single points in VASP (r²SCAN, r²SCAN+rVV10, PBEsol, RPBE), 2 runs (51 to 52 atoms): 225 to 282 s each on 16 vCPUs (AMD EPYC, Intel Xeon).", "single points of a free atom or molecule in VASP, in several spin states (r²SCAN, r²SCAN+rVV10, PBEsol, RPBE) (1 atoms): 59 s on 16 vCPUs (AMD EPYC).", "r²SCAN single point in VASP, with Bader's charges by critic2 (52 atoms): 140 s on 16 vCPUs (AMD EPYC).", "single points in VASP (r²SCAN, HSE06), 2 runs (51 to 52 atoms): 358 to 1,125 s each on 16 vCPUs (AMD EPYC).", "single points of a free atom or molecule in VASP, in several spin states (r²SCAN, HSE06) (1 atoms): 47 s on 16 vCPUs (AMD EPYC)."]}